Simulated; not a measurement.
{"formula": "Cd2ZnPuO6", "space_group": "R3", "property": "magnetic ground state among collinear orders", "method": {"name": "r²SCAN", "program": "dft", "known_error": "On compounds of Ce, Yb and the actinides in our tests, it told rightly whether a magnet has a net moment or is an antiferromagnet in 29 of 41, and gave moments to 30 of 43 that have no magnetic order."}, "notes": ["The moments are spins alone, and a site's is that within a sphere whose radius is about 0.4 of its atom's shortest bond.", "A label such as O1 counts that element's sites, in the structure's order.", "The values with spin–orbit coupling rest on a further run, with no atom moved and the spins started along c. All the others leave it out.", "A partly filled 5f shell has several states in r²SCAN, and a calculation can end in one that is up to 0.1 eV per atom above the lowest, with another gap and another ranking of the magnetic orders.", "The moments on plutonium are the spins alone, without the orbital moment, which opposes the spin and is usually as large or larger. The real moments on plutonium, and their order, may be quite different, or they may vanish.", "r²SCAN puts the filled 5f levels of plutonium too high and the empty ones too low, so the real gap may be much wider than r²SCAN's, as it was by 1.5 to 2 eV in our tests of three dioxides."], "caution": "Some of these results are doubtful; see the notes after them.", "structure": {"cell": {"a": 5.533, "c": 14.332}, "sites": [["Cd", "3a", 0, 0, 0], ["Cd", "3a", 0, 0, 0.4973], ["Zn", "3a", 0, 0, 0.2242], ["Pu", "3a", 0, 0, 0.7199], ["O", "9b", 0.0601, 0.3404, 0.7979], ["O", "9b", 0.0637, 0.716, 0.2976]], "relaxed_in": "r²SCAN", "starting_structure": "a calculated one from the Alexandria database"}, "values": {"magnetic_order": "antiferromagnetic", "kind_of_order_is_decided_in_this_method": false, "net_moment_μB_per_formula_unit": 0.0, "site_moments_μB": {"Pu": [2.11, -2.11], "O1": [0.07, -0.07], "O2": [0.07, -0.07]}, "with_spin_orbit": {"sizes_of_spin_moments_μB": {"Pu": 0.01}}, "without_it_on_the_same_k_points": {"sizes_of_spin_moments_μB": {"Pu": 2.11}}, "list_of_orders": [{"order": "the ground state's order (spins opposed in none of the Pu–Pu pairs at 5.53 Å and all at 5.75 Å)", "energy_meV_per_magnetic_atom": -0.6}, {"order": "spins opposed in 2/3 of the Pu–Pu pairs at 5.53 Å and 2/3 at 5.75 Å", "energy_meV_per_magnetic_atom": 0.0}, {"order": "parallel spins", "energy_meV_per_magnetic_atom": 0}, {"order": "spins opposed in 2/3 of the Pu–Pu pairs at 5.53 Å and 1/3 at 5.75 Å", "energy_meV_per_magnetic_atom": 0.2}]}, "ground_state": {"method": "r²SCAN", "program": "dft", "energy_above_hull_meV_per_atom": 53}, "notes_on_the_results": {"notes": ["By their coarse meshes of k-points, the list's energies can be several meV off.", "The lowest orders that were compared lie within 1 meV per magnetic atom of each other, so in this method the crystal would order only below about 10 K, if at all, unless other pairs of spins couple more strongly.", "The magnetic order is undecided, since the lowest states are too close to rank with confidence. One of them has a net moment of 2.0 μB per formula unit, and the values are for another. Spins are parallel out to 5.53 Å, and opposed in all of the Pu–Pu pairs at 5.75 Å and in all at 7.98 Å. The spins form alternating (001) layers, 4.8 Å apart.", "This is the lowest state found from five collinear starts. The list's distances and energies, per Pu, are from rougher runs with fewer k-points, on the structure relaxed from parallel spins. With the full k-points, and relaxed only where that promised a gain, this state lies 0.6 meV per Pu below parallel spins. The gap depends on the order: in r²SCAN and on the same k-points, another state, with a net moment of 2.0 μB per formula unit, has a gap that is 0.05 eV narrower. The list leaves out the state without moments, which lies at +477.", "The moments vanish in a run with spin–orbit coupling, so the magnetic order that is given may exist only without it."]}}